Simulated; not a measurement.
{"formula": "Al", "space_group": "Fm-3m", "property": "the elastic constants, and the bulk, shear and Young's moduli", "method": {"name": "small strains, starting from the crystal as relaxed in AM05", "program": "VASP 6.6.1", "run_in": "AM05", "as_run": ["VASP strained the relaxed crystal, in AM05."], "in_general": "The cell is strained slightly along each independent direction, its atoms are relaxed, and the elastic constants are read from the stresses, in the ground state's own method and magnetic order. The moduli are Hill's means for a dense polycrystal at 0 K. They say how a perfect crystal gives at first, and nothing of when it yields or breaks. Our DFT code, VASP or ABINIT gives the forces and stresses, and our own scripts fit the constants to them. Outside our DFT code they also relax the atoms, and they correct VASP's stress for its cutoff."}, "notes": ["VASP strained the relaxed crystal, in AM05."], "structure": {"cell": {"a": 4.007}, "sites": [["Al", "4a", 0, 0, 0]], "relaxed_in": "AM05", "starting_structure": "a measured one from the Crystallography Open Database"}, "values": {"bulk_modulus_in_GPa": 87, "shear_modulus_in_GPa": 37, "Young's_modulus_in_GPa": 97}, "notes_on_the_results": {"notes": ["Elastic constants in GPa (atoms relaxed under strains of about 2%): C₁₁ = 128, C₁₂ = 67.4, C₄₄ = 42.6.", "A polycrystal, by Hill's mean: bulk modulus 87.4 GPa, shear modulus 37.0 GPa, Young's modulus 97.4 GPa, Poisson's ratio 0.31."]}, "run_times": {"this_calculation": ["The learned potential PET-OMat, finite-difference Hessian to precondition DFT's relaxation, 2 runs (1 atom): 1 s each on 4 vCPUs (AMD EPYC).", "VASP, AM05 relaxation in a fixed cell for the elastic constants, 2 runs (1 atom, 29×29×29 k-mesh, 1 step): 24 to 31 s each on 16 vCPUs.", "Together these used 15 vCPU-minutes."]}}